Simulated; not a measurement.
{"material": "amorphous Ta₀.₇Hf₀.₃O₂.₃₅ on GaN", "family": "amorphous insulators on GaN and silicon carbide", "design": {"channel": "GaN", "host": "Ta", "guest": "Hf", "share": 0.3, "nitrogen": 0}, "what": "one periodic stack of amorphous Ta₀.₇Hf₀.₃O₂.₃₅ and GaN(0001), with two interfaces", "formula": "Ga120Hf9Ta22H18N120O82", "method": "Quenched from the melt with the learned potential PET-MAD, and partly relaxed in r²SCAN with the channel's inner planes held. The barriers use this stack's line-up, HSE06 edges for the channel, and dielectric-dependent PBE0 edges for the vibrating glass. The channel is two mirrored halves, whose backs are capped with hydrogen and face each other across a gap.", "check_against_measurements": {"summary": "Barriers for holes were compared with 18 photoemission values from three groups, mostly of simple oxides on GaN. A change of insulator within one group's values was 0.63 eV off, against 1.03 eV for predicting no change, but among the metal oxides alone it was hardly better than predicting no change. Barriers for electrons failed the same check (1.6 eV off, no better than no change), and oxynitrides, the interface's own dipole and the other properties are unchecked.", "properties": {"barrier for holes": {"bar": "missed, with an error in a change of 0.63 eV, where 0.5 was allowed and predicting no change gives 1.03", "least_change_taken_as_resolved": "0.65 eV"}}, "failed": {"barrier for electrons": "an error in a change of 1.63 eV, against a bar of 0.50 and 1.60 for predicting no change"}}, "known_limit": "Against 12 measured cases on GaN and SiC, ten of this method's conduction edges were within about 0.8 eV, as often high as low. MgO's was about 3 eV too low, and that of an oxide of Al and Ti 1.5 eV too high. So a change in the barrier for electrons between insulators was no better than predicting none.", "caveats": ["By our own rule, a cell is partly crystallised if its cations' strongest Bragg peak is over half a perfect crystal's. Glassy ones have 0.15 to 0.4 of it, and some lie between.", "The hybrid's gaps of these glasses can miss those of real films by about 2 eV either way. Silica's is 9.9 eV against a measured 8.9 (Afanas'ev and Stesmans, 2000), and MgO's barriers on GaN are 2.3 eV for holes and 0.1 for electrons, against a measured 1.2 and 2.8 (Supardan and colleagues, 2019)."], "against_photoemission": "This very pair wasn't compared. In the check's Ta₂O₅ on GaN, the insulator's conduction edge over the channel's valence edge is 0.78 eV above one group's measured value, and the barrier for holes is 0.44 eV above one group's measured value. This design may miss by another amount.", "quench_ps": 13.8, "partly_crystallised": false, "strongest_bragg_peak_of_the_cations": 0.211, "barriers_ev": {"electrons": 1.346, "holes": 1.245}, "r2scan_gap_at_one_k_point_ev": 2.268, "largest_force_left_ev_angstrom": 0.361, "structure_from_learned_potential": {"lattice_angstrom": [[9.567, 5.524, 0.0], [-9.567, 5.524, 0.0], [0.0, 0.0, 47.414]], "sites_fractional": [["Ga", 0.9981, 0.5031, 0.5919], ["Ga", 0.1673, 0.8393, 0.5921], ["Ga", 0.9952, 0.9978, 0.5889], ["Ga", 0.1673, 0.3342, 0.5904], ["Ga", 0.3292, 0.6605, 0.5922], ["Ga", 0.3381, 0.1695, 0.592], ["Ga", 0.5005, 0.4992, 0.5928], ["Ga", 0.6614, 0.8326, 0.5929], ["Ga", 0.4987, 0.9976, 0.5917], ["Ga", 0.6701, 0.3378, 0.5939], ["Ga", 0.8317, 0.6678, 0.5934], ["Ga", 0.8344, 0.1704, 0.5903], ["N", 0.1668, 0.6703, 0.5795], ["N", 0.3342, 0.002, 0.5783], ["N", 0.1679, 0.1658, 0.5783], ["N", 0.3349, 0.4988, 0.5781], ["N", 0.4951, 0.8281, 0.5779], ["N", 0.5041, 0.3363, 0.5784], ["N", 0.6659, 0.6678, 0.5792], ["N", 0.826, 0.9986, 0.5775], ["N", 0.6655, 0.1692, 0.5794], ["N", 0.8321, 0.5025, 0.5784], ["N", 0.9975, 0.8311, 0.5782], ["N", 0.0027, 0.3394, 0.5776], ["Ga", 0.167, 0.6673, 0.5376], ["Ga", 0.3336, 0.0004, 0.5372], ["Ga", 0.1677, 0.1668, 0.5369], ["Ga", 0.3344, 0.5004, 0.537], ["Ga", 0.4996, 0.8323, 0.5372], ["Ga", 0.5012, 0.3342, 0.5374], ["Ga", 0.6667, 0.6669, 0.5377], ["Ga", 0.8311, 0.9991, 0.5367], ["Ga", 0.6661, 0.1675, 0.5376], ["Ga", 0.8325, 0.5001, 0.5374], ["Ga", 0.9992, 0.8319, 0.537], ["Ga", 0.0006, 0.3347, 0.5367], ["N", 0.0, 0.5, 0.5235], ["N", 0.1667, 0.8333, 0.5235], ["N", 0.0, 0.0, 0.5235], ["N", 0.1667, 0.3333, 0.5235], ["N", 0.3333, 0.6667, 0.5235], ["N", 0.3333, 0.1667, 0.5235], ["N", 0.5, 0.5, 0.5235], ["N", 0.6667, 0.8333, 0.5235], ["N", 0.5, 0.0, 0.5235], ["N", 0.6667, 0.3333, 0.5235], ["N", 0.8333, 0.6667, 0.5235], ["N", 0.8333, 0.1667, 0.5235], ["Ga", 0.0, 0.5, 0.4822], ["Ga", 0.1667, 0.8333, 0.4822], ["Ga", 0.0, 0.0, 0.4822], ["Ga", 0.1667, 0.3333, 0.4822], ["Ga", 0.3333, 0.6667, 0.4822], ["Ga", 0.3333, 0.1667, 0.4822], ["Ga", 0.5, 0.5, 0.4822], ["Ga", 0.6667, 0.8333, 0.4822], ["Ga", 0.5, 0.0, 0.4822], ["Ga", 0.6667, 0.3333, 0.4822], ["Ga", 0.8333, 0.6667, 0.4822], ["Ga", 0.8333, 0.1667, 0.4822], ["N", 0.1667, 0.6667, 0.4687], ["N", 0.3333, 1.0, 0.4687], ["N", 0.1667, 0.1667, 0.4687], ["N", 0.3333, 0.5, 0.4687], ["N", 0.5, 0.8333, 0.4687], ["N", 0.5, 0.3333, 0.4687], ["N", 0.6667, 0.6667, 0.4687], ["N", 0.8333, 1.0, 0.4687], ["N", 0.6667, 0.1667, 0.4687], ["N", 0.8333, 0.5, 0.4687], ["N", 0.0, 0.8333, 0.4687], ["N", 1.0, 0.3333, 0.4687], ["Ga", 0.1667, 0.6667, 0.4274], ["Ga", 0.3333, 1.0, 0.4274], ["Ga", 0.1667, 0.1667, 0.4274], ["Ga", 0.3333, 0.5, 0.4274], ["Ga", 0.5, 0.8333, 0.4274], ["Ga", 0.5, 0.3333, 0.4274], ["Ga", 0.6667, 0.6667, 0.4274], ["Ga", 0.8333, 1.0, 0.4274], ["Ga", 0.6667, 0.1667, 0.4274], ["Ga", 0.8333, 0.5, 0.4274], ["Ga", 0.0, 0.8333, 0.4274], ["Ga", 1.0, 0.3333, 0.4274], ["N", 0.0, 0.5, 0.4139], ["N", 0.1667, 0.8333, 0.4139], ["N", 0.0, 0.0, 0.4139], ["N", 0.1667, 0.3333, 0.4139], ["N", 0.3333, 0.6667, 0.4139], ["N", 0.3333, 0.1667, 0.4139], ["N", 0.5, 0.5, 0.4139], ["N", 0.6667, 0.8333, 0.4139], ["N", 0.5, 0.0, 0.4139], ["N", 0.6667, 0.3333, 0.4139], ["N", 0.8333, 0.6667, 0.4139], ["N", 0.8333, 0.1667, 0.4139], ["Ga", 0.0, 0.5, 0.3726], ["Ga", 0.1667, 0.8333, 0.3726], ["Ga", 0.0, 0.0, 0.3726], ["Ga", 0.1667, 0.3333, 0.3726], ["Ga", 0.3333, 0.6667, 0.3726], ["Ga", 0.3333, 0.1667, 0.3726], ["Ga", 0.5, 0.5, 0.3726], ["Ga", 0.6667, 0.8333, 0.3726], ["Ga", 0.5, 0.0, 0.3726], ["Ga", 0.6667, 0.3333, 0.3726], ["Ga", 0.8333, 0.6667, 0.3726], ["Ga", 0.8333, 0.1667, 0.3726], ["N", 0.1667, 0.6667, 0.3591], ["N", 0.3333, 1.0, 0.3591], ["N", 0.1667, 0.1667, 0.3591], ["N", 0.3333, 0.5, 0.3591], ["N", 0.5, 0.8333, 0.3591], ["N", 0.5, 0.3333, 0.3591], ["N", 0.6667, 0.6667, 0.3591], ["N", 0.8333, 1.0, 0.3591], ["N", 0.6667, 0.1667, 0.3591], ["N", 0.8333, 0.5, 0.3591], ["N", 0.0, 0.8333, 0.3591], ["N", 1.0, 0.3333, 0.3591], ["H", 0.3333, 1.0, 0.3376], ["H", 0.1667, 0.1667, 0.3376], ["H", 0.3333, 0.5, 0.3376], ["H", 0.5, 0.8333, 0.3376], ["H", 0.6667, 0.6667, 0.3376], ["H", 0.6667, 0.1667, 0.3376], ["H", 0.8333, 0.5, 0.3376], ["H", 0.0, 0.8333, 0.3376], ["H", 1.0, 0.3333, 0.3376], ["Ga", 0.9981, 0.4989, 0.9985], ["Ga", 0.1607, 0.8314, 0.0024], ["Ga", 0.9967, 0.0057, 0.9995], ["Ga", 0.1739, 0.3358, 0.9996], ["Ga", 0.3328, 0.6644, 0.9986], ["Ga", 0.3288, 0.1607, 0.0002], ["Ga", 0.5037, 0.5026, 0.9993], ["Ga", 0.6689, 0.8334, 0.0036], ["Ga", 0.4913, 0.9946, 0.9987], ["Ga", 0.6642, 0.3292, 0.9975], ["Ga", 0.8284, 0.6641, 0.0014], ["Ga", 0.8282, 0.1633, 0.0026], ["N", 0.1662, 0.6648, 0.0129], ["N", 0.3291, 0.9973, 0.0145], ["N", 0.1667, 0.1671, 0.0136], ["N", 0.3363, 0.5017, 0.0137], ["N", 0.4981, 0.8322, 0.0125], ["N", 0.4978, 0.3304, 0.0114], ["N", 0.6649, 0.664, 0.0154], ["N", 0.8339, 0.0014, 0.0158], ["N", 0.6579, 0.1628, 0.0131], ["N", 0.8291, 0.4949, 0.0129], ["N", 0.9941, 0.8359, 0.0135], ["N", 0.0024, 0.3334, 0.0119], ["Ga", 0.1669, 0.6658, 0.0544], ["Ga", 0.3334, 0.0001, 0.0551], ["Ga", 0.1666, 0.1667, 0.0547], ["Ga", 0.3342, 0.5005, 0.0545], ["Ga", 0.499, 0.8332, 0.0544], ["Ga", 0.5002, 0.3332, 0.0537], ["Ga", 0.6663, 0.6656, 0.0556], ["Ga", 0.8344, 0.0003, 0.0559], ["Ga", 0.6645, 0.1662, 0.0544], ["Ga", 0.8325, 0.4986, 0.0543], ["Ga", 0.9988, 0.8342, 0.0548], ["Ga", 0.0013, 0.3341, 0.0541], ["N", 0.0, 0.5, 0.0683], ["N", 0.1667, 0.8333, 0.0683], ["N", 0.0, 0.0, 0.0683], ["N", 0.1667, 0.3333, 0.0683], ["N", 0.3333, 0.6667, 0.0683], ["N", 0.3333, 0.1667, 0.0683], ["N", 0.5, 0.5, 0.0683], ["N", 0.6667, 0.8333, 0.0683], ["N", 0.5, 0.0, 0.0683], ["N", 0.6667, 0.3333, 0.0683], ["N", 0.8333, 0.6667, 0.0683], ["N", 0.8333, 0.1667, 0.0683], ["Ga", 0.0, 0.5, 0.1096], ["Ga", 0.1667, 0.8333, 0.1096], ["Ga", 0.0, 0.0, 0.1096], ["Ga", 0.1667, 0.3333, 0.1096], ["Ga", 0.3333, 0.6667, 0.1096], ["Ga", 0.3333, 0.1667, 0.1096], ["Ga", 0.5, 0.5, 0.1096], ["Ga", 0.6667, 0.8333, 0.1096], ["Ga", 0.5, 0.0, 0.1096], ["Ga", 0.6667, 0.3333, 0.1096], ["Ga", 0.8333, 0.6667, 0.1096], ["Ga", 0.8333, 0.1667, 0.1096], ["N", 0.1667, 0.6667, 0.1231], ["N", 0.3333, 1.0, 0.1231], ["N", 0.1667, 0.1667, 0.1231], ["N", 0.3333, 0.5, 0.1231], ["N", 0.5, 0.8333, 0.1231], ["N", 0.5, 0.3333, 0.1231], ["N", 0.6667, 0.6667, 0.1231], ["N", 0.8333, 1.0, 0.1231], ["N", 0.6667, 0.1667, 0.1231], ["N", 0.8333, 0.5, 0.1231], ["N", 0.0, 0.8333, 0.1231], ["N", 1.0, 0.3333, 0.1231], ["Ga", 0.1667, 0.6667, 0.1643], ["Ga", 0.3333, 1.0, 0.1643], ["Ga", 0.1667, 0.1667, 0.1643], ["Ga", 0.3333, 0.5, 0.1643], ["Ga", 0.5, 0.8333, 0.1643], ["Ga", 0.5, 0.3333, 0.1643], ["Ga", 0.6667, 0.6667, 0.1643], ["Ga", 0.8333, 1.0, 0.1643], ["Ga", 0.6667, 0.1667, 0.1643], ["Ga", 0.8333, 0.5, 0.1643], ["Ga", 0.0, 0.8333, 0.1643], ["Ga", 1.0, 0.3333, 0.1643], ["N", 0.0, 0.5, 0.1778], ["N", 0.1667, 0.8333, 0.1778], ["N", 0.0, 0.0, 0.1778], ["N", 0.1667, 0.3333, 0.1778], ["N", 0.3333, 0.6667, 0.1778], ["N", 0.3333, 0.1667, 0.1778], ["N", 0.5, 0.5, 0.1778], ["N", 0.6667, 0.8333, 0.1778], ["N", 0.5, 0.0, 0.1778], ["N", 0.6667, 0.3333, 0.1778], ["N", 0.8333, 0.6667, 0.1778], ["N", 0.8333, 0.1667, 0.1778], ["Ga", 0.0, 0.5, 0.2191], ["Ga", 0.1667, 0.8333, 0.2191], ["Ga", 0.0, 0.0, 0.2191], ["Ga", 0.1667, 0.3333, 0.2191], ["Ga", 0.3333, 0.6667, 0.2191], ["Ga", 0.3333, 0.1667, 0.2191], ["Ga", 0.5, 0.5, 0.2191], ["Ga", 0.6667, 0.8333, 0.2191], ["Ga", 0.5, 0.0, 0.2191], ["Ga", 0.6667, 0.3333, 0.2191], ["Ga", 0.8333, 0.6667, 0.2191], ["Ga", 0.8333, 0.1667, 0.2191], ["N", 0.1667, 0.6667, 0.2326], ["N", 0.3333, 1.0, 0.2326], ["N", 0.1667, 0.1667, 0.2326], ["N", 0.3333, 0.5, 0.2326], ["N", 0.5, 0.8333, 0.2326], ["N", 0.5, 0.3333, 0.2326], ["N", 0.6667, 0.6667, 0.2326], ["N", 0.8333, 1.0, 0.2326], ["N", 0.6667, 0.1667, 0.2326], ["N", 0.8333, 0.5, 0.2326], ["N", 0.0, 0.8333, 0.2326], ["N", 1.0, 0.3333, 0.2326], ["H", 0.3333, 1.0, 0.2541], ["H", 0.1667, 0.1667, 0.2541], ["H", 0.3333, 0.5, 0.2541], ["H", 0.5, 0.8333, 0.2541], ["H", 0.6667, 0.6667, 0.2541], ["H", 0.6667, 0.1667, 0.2541], ["H", 0.8333, 0.5, 0.2541], ["H", 0.0, 0.8333, 0.2541], ["H", 1.0, 0.3333, 0.2541], ["O", 0.4216, 0.0693, 0.9093], ["Ta", 0.3865, 0.5861, 0.807], ["O", 0.2381, 0.3498, 0.9614], ["O", 0.8757, 0.1994, 0.628], ["Ta", 0.379, 0.5287, 0.9368], ["O", 0.4209, 0.4036, 0.8085], ["O", 0.5356, 0.5385, 0.9609], ["Ta", 0.1388, 0.1564, 0.7076], ["O", 0.1069, 0.041, 0.6717], ["O", 0.6266, 0.8004, 0.6322], ["O", 0.4964, 0.4876, 0.6327], ["O", 0.587, 0.5244, 0.876], ["Hf", 0.28, 0.7608, 0.764], ["O", 0.419, 0.9565, 0.9616], ["O", 0.2628, 0.4548, 0.78], ["O", 0.687, 0.0891, 0.7241], ["O", 0.911, 0.6746, 0.8657], ["Ta", 0.6607, 0.0559, 0.8339], ["O", 0.2837, 0.6772, 0.8014], ["O", 0.1654, 0.8798, 0.6304], ["O", 0.6287, 0.2968, 0.8881], ["O", 0.7913, 0.125, 0.9654], ["Ta", 0.7581, 0.9512, 0.7091], ["Ta", 0.4362, 0.0987, 0.8685], ["O", 0.0027, 0.7217, 0.6751], ["O", 0.3531, 0.9115, 0.7317], ["O", 0.369, 0.3483, 0.6778], ["Ta", 0.654, 0.8816, 0.7846], ["O", 0.1926, 0.5166, 0.6849], ["O", 0.5389, 0.8833, 0.8195], ["O", 0.9652, 0.0344, 0.7197], ["Ta", 0.1931, 0.1887, 0.9343], ["O", 0.2526, 0.9581, 0.8638], ["O", 0.0478, 0.2028, 0.9161], ["O", 0.107, 0.3175, 0.7269], ["Ta", 0.2898, 0.4596, 0.6608], ["O", 0.157, 0.7917, 0.9131], ["O", 0.5145, 0.1634, 0.7391], ["O", 0.3505, 0.3196, 0.9145], ["O", 0.9824, 0.9721, 0.861], ["Hf", 0.5382, 0.3103, 0.8113], ["O", 0.6859, 0.3681, 0.6337], ["O", 0.2945, 0.5, 0.9016], ["O", 0.1519, 0.2625, 0.8571], ["O", 0.1173, 0.269, 0.6778], ["O", 0.3693, 0.1703, 0.7854], ["Ta", 0.9882, 0.1177, 0.84], ["Hf", 0.3487, 0.3997, 0.8714], ["O", 0.9668, 0.0006, 0.6267], ["Ta", 0.5078, 0.3187, 0.6569], ["O", 0.2907, 0.1159, 0.9609], ["Ta", 0.2873, 0.9586, 0.9373], ["Ta", 0.7255, 0.3098, 0.9216], ["O", 0.7449, 0.9044, 0.7494], ["O", 0.781, 0.9195, 0.9169], ["O", 0.8061, 0.2031, 0.9147], ["O", 0.6576, 0.3071, 0.9575], ["Ta", 0.7241, 0.7373, 0.9367], ["O", 0.8135, 0.6631, 0.6329], ["Ta", 0.984, 0.1467, 0.6484], ["Hf", 0.6553, 0.664, 0.6578], ["O", 0.9166, 0.4484, 0.6875], ["Ta", 0.158, 0.896, 0.6683], ["O", 0.8493, 0.0721, 0.6774], ["Hf", 0.4974, 0.0276, 0.7032], ["Hf", 0.2499, 0.2721, 0.784], ["O", 0.7193, 0.8398, 0.9667], ["Ta", 0.873, 0.089, 0.9348], ["O", 0.9861, 0.5133, 0.9604], ["O", 0.4857, 0.8377, 0.7652], ["O", 0.3332, 0.6364, 0.9596], ["O", 0.7956, 0.9801, 0.8153], ["O", 0.3866, 0.1949, 0.6299], ["O", 0.4918, 0.9575, 0.6288], ["O", 0.8529, 0.1708, 0.8497], ["O", 0.0786, 0.1509, 0.8045], ["O", 0.5436, 0.1455, 0.8292], ["O", 0.9751, 0.5246, 0.63], ["Ta", 0.0514, 0.4439, 0.7166], ["O", 0.8218, 0.6578, 0.962], ["O", 0.4631, 0.6259, 0.6731], ["O", 0.2136, 0.8979, 0.7729], ["O", 0.5531, 0.6657, 0.9183], ["O", 0.5779, 0.6899, 0.7947], ["O", 0.6655, 0.3364, 0.7792], ["O", 0.1554, 0.0201, 0.9151], ["O", 0.148, 0.6014, 0.739], ["Ta", 0.3152, 0.0554, 0.7497], ["O", 0.4125, 0.2518, 0.856], ["O", 0.5674, 0.0221, 0.8688], ["O", 0.1301, 0.8248, 0.9638], ["O", 0.7382, 0.7916, 0.692], ["O", 0.3142, 0.6249, 0.6319], ["O", 0.8454, 0.496, 0.9102], ["O", 0.6995, 0.1061, 0.7857], ["O", 0.2421, 0.1949, 0.7447], ["O", 0.892, 0.765, 0.9152], ["O", 0.3664, 0.549, 0.8451], ["Hf", 0.4547, 0.8052, 0.6533], ["O", 0.519, 0.1912, 0.6808], ["Ta", 0.7383, 0.5054, 0.8709], ["Ta", 0.7055, 0.2219, 0.7559], ["Ta", 0.8637, 0.5306, 0.6583], ["O", 0.1674, 0.3268, 0.6297], ["O", 0.2306, 0.0305, 0.7114], ["O", 0.0076, 0.0673, 0.9613], ["O", 0.8823, 0.3504, 0.742], ["Hf", 0.0515, 0.8617, 0.8823], ["O", 0.71, 0.438, 0.8351], ["Hf", 0.9851, 0.6641, 0.9387], ["O", 0.3264, 0.8852, 0.6757], ["O", 0.571, 0.9015, 0.689], ["O", 0.6773, 0.5007, 0.6751]]}, "structure_after_r2scan": {"lattice_angstrom": [[9.567, 5.524, 0.0], [-9.567, 5.524, 0.0], [0.0, 0.0, 47.414]], "sites_fractional": [["Ga", 0.9994, 0.5036, 0.5917], ["Ga", 0.169, 0.8399, 0.5922], ["Ga", 0.998, 0.9991, 0.5891], ["Ga", 0.1691, 0.3355, 0.5905], ["Ga", 0.3309, 0.6612, 0.5924], ["Ga", 0.3395, 0.1701, 0.5923], ["Ga", 0.5023, 0.4996, 0.5923], ["Ga", 0.6624, 0.8324, 0.5926], ["Ga", 0.5002, 0.9979, 0.5916], ["Ga", 0.6716, 0.3383, 0.5933], ["Ga", 0.8335, 0.6682, 0.5929], ["Ga", 0.8374, 0.1706, 0.591], ["N", 0.1685, 0.6711, 0.5795], ["N", 0.3356, 0.0029, 0.5783], ["N", 0.1701, 0.1676, 0.5783], ["N", 0.3362, 0.4995, 0.578], ["N", 0.4965, 0.8285, 0.5778], ["N", 0.5051, 0.3359, 0.5782], ["N", 0.6676, 0.6683, 0.5788], ["N", 0.8286, 0.9991, 0.5779], ["N", 0.6684, 0.1693, 0.5795], ["N", 0.8337, 0.5031, 0.578], ["N", 0.9998, 0.8324, 0.5782], ["N", 0.0042, 0.3397, 0.5777], ["Ga", 0.1673, 0.6675, 0.5377], ["Ga", 0.3337, 0.0005, 0.5372], ["Ga", 0.1681, 0.1672, 0.537], ["Ga", 0.3344, 0.5004, 0.537], ["Ga", 0.4996, 0.8323, 0.5372], ["Ga", 0.5011, 0.334, 0.5373], ["Ga", 0.6669, 0.667, 0.5376], ["Ga", 0.8315, 0.9993, 0.5369], ["Ga", 0.6667, 0.1675, 0.5377], ["Ga", 0.8328, 0.5004, 0.5372], ["Ga", 0.9996, 0.8321, 0.5371], ["Ga", 0.0007, 0.3346, 0.5368], ["N", 0.0, 0.5, 0.5235], ["N", 0.1667, 0.8333, 0.5235], ["N", 0.0, 0.0, 0.5235], ["N", 0.1667, 0.3333, 0.5235], ["N", 0.3333, 0.6667, 0.5235], ["N", 0.3333, 0.1667, 0.5235], ["N", 0.5, 0.5, 0.5235], ["N", 0.6667, 0.8333, 0.5235], ["N", 0.5, 0.0, 0.5235], ["N", 0.6667, 0.3333, 0.5235], ["N", 0.8333, 0.6667, 0.5235], ["N", 0.8333, 0.1667, 0.5235], ["Ga", 0.0, 0.5, 0.4822], ["Ga", 0.1667, 0.8333, 0.4822], ["Ga", 0.0, 0.0, 0.4822], ["Ga", 0.1667, 0.3333, 0.4822], ["Ga", 0.3333, 0.6667, 0.4822], ["Ga", 0.3333, 0.1667, 0.4822], ["Ga", 0.5, 0.5, 0.4822], ["Ga", 0.6667, 0.8333, 0.4822], ["Ga", 0.5, 0.0, 0.4822], ["Ga", 0.6667, 0.3333, 0.4822], ["Ga", 0.8333, 0.6667, 0.4822], ["Ga", 0.8333, 0.1667, 0.4822], ["N", 0.1667, 0.6667, 0.4687], ["N", 0.3333, 1.0, 0.4687], ["N", 0.1667, 0.1667, 0.4687], ["N", 0.3333, 0.5, 0.4687], ["N", 0.5, 0.8333, 0.4687], ["N", 0.5, 0.3333, 0.4687], ["N", 0.6667, 0.6667, 0.4687], ["N", 0.8333, 1.0, 0.4687], ["N", 0.6667, 0.1667, 0.4687], ["N", 0.8333, 0.5, 0.4687], ["N", 0.0, 0.8333, 0.4687], ["N", 1.0, 0.3333, 0.4687], ["Ga", 0.1667, 0.6667, 0.4274], ["Ga", 0.3333, 1.0, 0.4274], ["Ga", 0.1667, 0.1667, 0.4274], ["Ga", 0.3333, 0.5, 0.4274], ["Ga", 0.5, 0.8333, 0.4274], ["Ga", 0.5, 0.3333, 0.4274], ["Ga", 0.6667, 0.6667, 0.4274], ["Ga", 0.8333, 1.0, 0.4274], ["Ga", 0.6667, 0.1667, 0.4274], ["Ga", 0.8333, 0.5, 0.4274], ["Ga", 0.0, 0.8333, 0.4274], ["Ga", 1.0, 0.3333, 0.4274], ["N", 0.0, 0.5, 0.4139], ["N", 0.1667, 0.8333, 0.4139], ["N", 0.0, 0.0, 0.4139], ["N", 0.1667, 0.3333, 0.4139], ["N", 0.3333, 0.6667, 0.4139], ["N", 0.3333, 0.1667, 0.4139], ["N", 0.5, 0.5, 0.4139], ["N", 0.6667, 0.8333, 0.4139], ["N", 0.5, 0.0, 0.4139], ["N", 0.6667, 0.3333, 0.4139], ["N", 0.8333, 0.6667, 0.4139], ["N", 0.8333, 0.1667, 0.4139], ["Ga", 0.0, 0.5, 0.3726], ["Ga", 0.1667, 0.8333, 0.3726], ["Ga", 0.0, 0.0, 0.3726], ["Ga", 0.1667, 0.3333, 0.3726], ["Ga", 0.3333, 0.6667, 0.3726], ["Ga", 0.3333, 0.1667, 0.3726], ["Ga", 0.5, 0.5, 0.3726], ["Ga", 0.6667, 0.8333, 0.3726], ["Ga", 0.5, 0.0, 0.3726], ["Ga", 0.6667, 0.3333, 0.3726], ["Ga", 0.8333, 0.6667, 0.3726], ["Ga", 0.8333, 0.1667, 0.3726], ["N", 0.1667, 0.6667, 0.3591], ["N", 0.3333, 1.0, 0.3591], ["N", 0.1667, 0.1667, 0.3591], ["N", 0.3333, 0.5, 0.3591], ["N", 0.5, 0.8333, 0.3591], ["N", 0.5, 0.3333, 0.3591], ["N", 0.6667, 0.6667, 0.3591], ["N", 0.8333, 1.0, 0.3591], ["N", 0.6667, 0.1667, 0.3591], ["N", 0.8333, 0.5, 0.3591], ["N", 0.0, 0.8333, 0.3591], ["N", 1.0, 0.3333, 0.3591], ["H", 0.3333, 1.0, 0.3376], ["H", 0.1667, 0.1667, 0.3376], ["H", 0.3333, 0.5, 0.3376], ["H", 0.5, 0.8333, 0.3376], ["H", 0.6667, 0.6667, 0.3376], ["H", 0.6667, 0.1667, 0.3376], ["H", 0.8333, 0.5, 0.3376], ["H", 0.0, 0.8333, 0.3376], ["H", 1.0, 0.3333, 0.3376], ["Ga", 0.9939, 0.4964, 0.9974], ["Ga", 0.1632, 0.8323, 0.0026], ["Ga", 0.9981, 0.0067, 0.9982], ["Ga", 0.1735, 0.3356, 0.9985], ["Ga", 0.3351, 0.6626, 0.9978], ["Ga", 0.3309, 0.1608, 0.0001], ["Ga", 0.4999, 0.4965, 0.001], ["Ga", 0.6682, 0.8338, 0.0025], ["Ga", 0.4932, 0.9946, 0.9991], ["Ga", 0.6637, 0.3295, 0.9984], ["Ga", 0.829, 0.6668, 0.0008], ["Ga", 0.8302, 0.1656, 0.0012], ["N", 0.1652, 0.6618, 0.0118], ["N", 0.3307, 0.9974, 0.0146], ["N", 0.1671, 0.1672, 0.0128], ["N", 0.3339, 0.4994, 0.0139], ["N", 0.4977, 0.8309, 0.0127], ["N", 0.4978, 0.3269, 0.0131], ["N", 0.6645, 0.6645, 0.0147], ["N", 0.8347, 0.0028, 0.0145], ["N", 0.6607, 0.1622, 0.013], ["N", 0.8301, 0.4983, 0.0128], ["N", 0.996, 0.8374, 0.0132], ["N", 0.0032, 0.3351, 0.0117], ["Ga", 0.1666, 0.6648, 0.0539], ["Ga", 0.3337, 0.0004, 0.0552], ["Ga", 0.1666, 0.1668, 0.0543], ["Ga", 0.3332, 0.5, 0.0546], ["Ga", 0.4989, 0.8329, 0.0543], ["Ga", 0.4999, 0.3322, 0.0544], ["Ga", 0.6664, 0.666, 0.0553], ["Ga", 0.8345, 0.0007, 0.0552], ["Ga", 0.6651, 0.1659, 0.0543], ["Ga", 0.8328, 0.4994, 0.0542], ["Ga", 0.9989, 0.8347, 0.0546], ["Ga", 0.0015, 0.3344, 0.0538], ["N", 0.0, 0.5, 0.0683], ["N", 0.1667, 0.8333, 0.0683], ["N", 0.0, 0.0, 0.0683], ["N", 0.1667, 0.3333, 0.0683], ["N", 0.3333, 0.6667, 0.0683], ["N", 0.3333, 0.1667, 0.0683], ["N", 0.5, 0.5, 0.0683], ["N", 0.6667, 0.8333, 0.0683], ["N", 0.5, 0.0, 0.0683], ["N", 0.6667, 0.3333, 0.0683], ["N", 0.8333, 0.6667, 0.0683], ["N", 0.8333, 0.1667, 0.0683], ["Ga", 0.0, 0.5, 0.1096], ["Ga", 0.1667, 0.8333, 0.1096], ["Ga", 0.0, 0.0, 0.1096], ["Ga", 0.1667, 0.3333, 0.1096], ["Ga", 0.3333, 0.6667, 0.1096], ["Ga", 0.3333, 0.1667, 0.1096], ["Ga", 0.5, 0.5, 0.1096], ["Ga", 0.6667, 0.8333, 0.1096], ["Ga", 0.5, 0.0, 0.1096], ["Ga", 0.6667, 0.3333, 0.1096], ["Ga", 0.8333, 0.6667, 0.1096], ["Ga", 0.8333, 0.1667, 0.1096], ["N", 0.1667, 0.6667, 0.1231], ["N", 0.3333, 1.0, 0.1231], ["N", 0.1667, 0.1667, 0.1231], ["N", 0.3333, 0.5, 0.1231], ["N", 0.5, 0.8333, 0.1231], ["N", 0.5, 0.3333, 0.1231], ["N", 0.6667, 0.6667, 0.1231], ["N", 0.8333, 1.0, 0.1231], ["N", 0.6667, 0.1667, 0.1231], ["N", 0.8333, 0.5, 0.1231], ["N", 0.0, 0.8333, 0.1231], ["N", 1.0, 0.3333, 0.1231], ["Ga", 0.1667, 0.6667, 0.1643], ["Ga", 0.3333, 1.0, 0.1643], ["Ga", 0.1667, 0.1667, 0.1643], ["Ga", 0.3333, 0.5, 0.1643], ["Ga", 0.5, 0.8333, 0.1643], ["Ga", 0.5, 0.3333, 0.1643], ["Ga", 0.6667, 0.6667, 0.1643], ["Ga", 0.8333, 1.0, 0.1643], ["Ga", 0.6667, 0.1667, 0.1643], ["Ga", 0.8333, 0.5, 0.1643], ["Ga", 0.0, 0.8333, 0.1643], ["Ga", 1.0, 0.3333, 0.1643], ["N", 0.0, 0.5, 0.1778], ["N", 0.1667, 0.8333, 0.1778], ["N", 0.0, 0.0, 0.1778], ["N", 0.1667, 0.3333, 0.1778], ["N", 0.3333, 0.6667, 0.1778], ["N", 0.3333, 0.1667, 0.1778], ["N", 0.5, 0.5, 0.1778], ["N", 0.6667, 0.8333, 0.1778], ["N", 0.5, 0.0, 0.1778], ["N", 0.6667, 0.3333, 0.1778], ["N", 0.8333, 0.6667, 0.1778], ["N", 0.8333, 0.1667, 0.1778], ["Ga", 0.0, 0.5, 0.2191], ["Ga", 0.1667, 0.8333, 0.2191], ["Ga", 0.0, 0.0, 0.2191], ["Ga", 0.1667, 0.3333, 0.2191], ["Ga", 0.3333, 0.6667, 0.2191], ["Ga", 0.3333, 0.1667, 0.2191], ["Ga", 0.5, 0.5, 0.2191], ["Ga", 0.6667, 0.8333, 0.2191], ["Ga", 0.5, 0.0, 0.2191], ["Ga", 0.6667, 0.3333, 0.2191], ["Ga", 0.8333, 0.6667, 0.2191], ["Ga", 0.8333, 0.1667, 0.2191], ["N", 0.1667, 0.6667, 0.2326], ["N", 0.3333, 1.0, 0.2326], ["N", 0.1667, 0.1667, 0.2326], ["N", 0.3333, 0.5, 0.2326], ["N", 0.5, 0.8333, 0.2326], ["N", 0.5, 0.3333, 0.2326], ["N", 0.6667, 0.6667, 0.2326], ["N", 0.8333, 1.0, 0.2326], ["N", 0.6667, 0.1667, 0.2326], ["N", 0.8333, 0.5, 0.2326], ["N", 0.0, 0.8333, 0.2326], ["N", 1.0, 0.3333, 0.2326], ["H", 0.3333, 1.0, 0.2541], ["H", 0.1667, 0.1667, 0.2541], ["H", 0.3333, 0.5, 0.2541], ["H", 0.5, 0.8333, 0.2541], ["H", 0.6667, 0.6667, 0.2541], ["H", 0.6667, 0.1667, 0.2541], ["H", 0.8333, 0.5, 0.2541], ["H", 0.0, 0.8333, 0.2541], ["H", 1.0, 0.3333, 0.2541], ["O", 0.4334, 0.0441, 0.9073], ["Ta", 0.385, 0.6382, 0.8067], ["O", 0.2234, 0.3439, 0.9597], ["O", 0.8874, 0.1981, 0.6284], ["Ta", 0.3936, 0.5185, 0.9373], ["O", 0.4227, 0.3764, 0.8205], ["O", 0.5096, 0.4896, 0.9632], ["Ta", 0.1373, 0.1537, 0.7113], ["O", 0.0996, 0.0273, 0.6752], ["O", 0.63, 0.8028, 0.6316], ["O", 0.5027, 0.4908, 0.6316], ["O", 0.6033, 0.525, 0.8723], ["Hf", 0.2613, 0.7608, 0.7633], ["O", 0.4332, 0.9603, 0.9618], ["O", 0.2964, 0.4749, 0.7838], ["O", 0.6917, 0.0837, 0.7248], ["O", 0.9213, 0.6752, 0.8648], ["Ta", 0.668, 0.0285, 0.8305], ["O", 0.239, 0.6786, 0.8018], ["O", 0.1693, 0.8802, 0.6307], ["O", 0.6655, 0.3272, 0.8988], ["O", 0.8255, 0.172, 0.9628], ["Ta", 0.7629, 0.954, 0.7079], ["Ta", 0.4427, 0.0586, 0.8668], ["O", 0.0078, 0.7179, 0.675], ["O", 0.3735, 0.9243, 0.7354], ["O", 0.3917, 0.3645, 0.6775], ["Ta", 0.6479, 0.8519, 0.7815], ["O", 0.192, 0.51, 0.6849], ["O", 0.5237, 0.8489, 0.8188], ["O", 0.9634, 0.029, 0.7229], ["Ta", 0.2049, 0.1875, 0.9332], ["O", 0.2595, 0.9244, 0.8603], ["O", 0.062, 0.1995, 0.9127], ["O", 0.1027, 0.3135, 0.7263], ["Ta", 0.2979, 0.4617, 0.6614], ["O", 0.1707, 0.7941, 0.9132], ["O", 0.5308, 0.1775, 0.7393], ["O", 0.3602, 0.3259, 0.9153], ["O", 0.0138, 0.9817, 0.8601], ["Hf", 0.5509, 0.2951, 0.8175], ["O", 0.6892, 0.3687, 0.6327], ["O", 0.3442, 0.5269, 0.8994], ["O", 0.18, 0.2813, 0.86], ["O", 0.1414, 0.2656, 0.6783], ["O", 0.3942, 0.1872, 0.786], ["Ta", 0.0247, 0.1385, 0.8432], ["Hf", 0.3861, 0.4309, 0.8674], ["O", 0.9859, 0.0079, 0.6272], ["Ta", 0.5153, 0.3201, 0.6565], ["O", 0.3011, 0.1177, 0.9606], ["Ta", 0.303, 0.9614, 0.9368], ["Ta", 0.7835, 0.3446, 0.9289], ["O", 0.7252, 0.8708, 0.7456], ["O", 0.7904, 0.9402, 0.9135], ["O", 0.8392, 0.2274, 0.9112], ["O", 0.6666, 0.3118, 0.9598], ["Ta", 0.7579, 0.7758, 0.9348], ["O", 0.8191, 0.6662, 0.6322], ["Ta", 0.9997, 0.1513, 0.6491], ["Hf", 0.6591, 0.6659, 0.6567], ["O", 0.917, 0.4433, 0.6868], ["Ta", 0.1611, 0.895, 0.6686], ["O", 0.8676, 0.0867, 0.6788], ["Hf", 0.5056, 0.0333, 0.7041], ["Hf", 0.279, 0.2919, 0.7892], ["O", 0.7096, 0.8479, 0.9652], ["Ta", 0.8905, 0.1103, 0.932], ["O", 0.9587, 0.4961, 0.9581], ["O", 0.4515, 0.7814, 0.7684], ["O", 0.3493, 0.633, 0.9593], ["O", 0.7794, 0.9483, 0.8114], ["O", 0.3867, 0.1963, 0.6301], ["O", 0.4895, 0.957, 0.6285], ["O", 0.8612, 0.153, 0.8458], ["O", 0.0975, 0.1662, 0.8068], ["O", 0.5434, 0.1117, 0.827], ["O", 0.9784, 0.5245, 0.6297], ["Ta", 0.0464, 0.4404, 0.7163], ["O", 0.8358, 0.6836, 0.9614], ["O", 0.4684, 0.6323, 0.6729], ["O", 0.2092, 0.9099, 0.772], ["O", 0.5892, 0.6472, 0.9215], ["O", 0.5773, 0.6708, 0.7938], ["O", 0.6807, 0.326, 0.7842], ["O", 0.1811, 0.0273, 0.9131], ["O", 0.1399, 0.6036, 0.7374], ["Ta", 0.3277, 0.071, 0.7516], ["O", 0.4435, 0.2249, 0.8595], ["O", 0.5872, 1.0, 0.867], ["O", 0.1456, 0.8266, 0.964], ["O", 0.7487, 0.8006, 0.6889], ["O", 0.3183, 0.6277, 0.6318], ["O", 0.8865, 0.5244, 0.9094], ["O", 0.6832, 0.0759, 0.784], ["O", 0.2433, 0.2005, 0.7487], ["O", 0.9215, 0.7875, 0.9141], ["O", 0.3718, 0.5689, 0.8428], ["Hf", 0.4566, 0.8082, 0.6535], ["O", 0.5282, 0.1933, 0.6803], ["Ta", 0.7557, 0.5002, 0.8735], ["Ta", 0.7075, 0.2175, 0.7577], ["Ta", 0.8691, 0.5328, 0.6581], ["O", 0.1743, 0.3312, 0.63], ["O", 0.249, 0.0491, 0.7134], ["O", 0.0067, 0.059, 0.9591], ["O", 0.8816, 0.3467, 0.742], ["Hf", 0.069, 0.857, 0.8797], ["O", 0.7319, 0.4074, 0.8405], ["Hf", 0.9969, 0.6802, 0.9382], ["O", 0.3306, 0.8872, 0.6773], ["O", 0.5799, 0.9105, 0.6877], ["O", 0.6853, 0.504, 0.674]]}, "definitions": "The barrier for holes is the channel's valence edge less the insulator's, and that for electrons is the insulator's conduction edge less the channel's. By our own rule, the glass's valence edge passes over one filled level for every 20 anions, which in oxides usually puts it 0.2 to 0.7 eV under the highest, and with nitrogen can put it further. Its conduction edge passes over up to as many empty levels that are spread over fewer than ten atoms.", "run_times": ["r²SCAN and HSE06 on the channel's crystal (4 atoms): 11 s on 16 vCPUs (Intel Xeon).", "melt, quench and vibrations of the glass with PET-MAD, 6 runs (97 atoms): 1,628 to 2,008 s each on 4 vCPUs (AMD EPYC).", "r²SCAN relaxation of the glass in the DFT code, 6 runs (97 atoms): 129 to 604 s each on 16 vCPUs (AMD EPYC, Intel Xeon).", "levels of the glass in the DFT code, once with HSE06 and twice with dielectric-dependent PBE0, 6 runs (97 atoms): 219 to 440 s each on 16 vCPUs (AMD EPYC, Intel Xeon).", "melt and quench of the insulator on the channel with PET-MAD, 10 runs (281 atoms): 1,398 to 4,377 s each on 16 vCPUs (AMD EPYC).", "r²SCAN relaxation of the stack in the DFT code, 10 runs (371 atoms): 423 to 1,033 s each on 16 vCPUs (AMD EPYC, Intel Xeon)."]}